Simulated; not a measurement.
{"formula": "TiP2H8Br6", "space_group": "P-3m1", "property": "spin–orbit splittings at the band edges", "method": {"name": "r²SCAN with spin–orbit coupling", "program": "dft", "known_error": "In our tests on 11 semiconductors with no atom heavier than tellurium, r²SCAN's split-off energies were typically 5% under the measured ones (in Carrier and Wei, arXiv:cond-mat/0403409), while its gaps are usually too narrow, and its spin splittings have had only one test against measurement (Sakano et al., arXiv:1205.3005)."}, "notes": ["The bands, and so the gap, were made self-consistent with spin–orbit coupling, with no atom moved.", "The crystal has an inversion, which with time reversal keeps every level twofold, so no band's spins are split.", "Coordinates of k are in the reciprocal axes of the conventional cell."], "caution": "The crystal's structure or ground state is in some doubt; see the notes after the results.", "values": {"r²SCAN_gap_without_the_coupling_eV": 1.88, "r²SCAN_gap_with_the_coupling_eV": 1.81, "valence_top_at": "near k = (0, 0, 0.25)", "conduction_bottom_at": "L", "valence_spin_splitting_meV": 0, "valence_spin_splitting_coefficient_α_eV_Å": 0, "conduction_spin_splitting_meV": 0, "conduction_spin_splitting_coefficient_α_eV_Å": 0}, "structure": {"cell": {"a": 7.477, "c": 6.441}, "sites": [["Ti", "1a", 0, 0, 0], ["P", "2d", "1/3", "2/3", 0.2876], ["H", "2d", "1/3", "2/3", 0.0698], ["H", "6i", 0.2313, 0.7687, 0.3597], ["Br", "6i", 0.1596, 0.8404, 0.777]], "relaxed_in": "r²SCAN+rVV10", "starting_structure": "a calculated one, made by putting other elements into a structure from the Materials Project or the Crystallography Open Database and relaxing it with the learned potential PET-OMat"}, "ground_state": {"method": "r²SCAN+rVV10", "program": "dft", "energy_above_hull_meV_per_atom": 3, "magnetic_order": "none"}, "notes_on_the_results": {"notes": ["Without the coupling, the conduction edge at L has three levels within 299 meV. With it, the second pair of levels there lies 215 meV higher than the first, and the third 310 meV higher. The closest fit to one threefold level has a split-off energy of 71 meV. That doesn't count as a value, since unrelated levels can fit an energy so far under their spread by chance.", "Without the coupling, the valence edge isn't a threefold level that lies clear of the other bands, so it gets no split-off energy.", "The remaining notes are on the crystal's structure and ground state.", "In our tests on crystals of molecules, so narrow a gap in r²SCAN+rVV10 was typically 25 to 40% narrower than HSE06's."]}, "run_times": {"this_property": ["r²SCAN single point, 2 runs (17 atoms): 4 s (36 k-points) and 6 s (150 k-points) on 4 vCPUs (AMD EPYC).", "r²SCAN single point with band energies (17 atoms, 36 k-points, bands at 40 k-points): 18 s on 16 vCPUs (Intel Xeon).", "r²SCAN single point with band energies (17 atoms, 36 k-points, bands at 30 k-points): 7 s on 4 vCPUs (AMD EPYC).", "r²SCAN+SOC single point with band energies (17 atoms, 36 k-points, with a search for the band edges over many further k-points): 4 s on 16 vCPUs (AMD EPYC).", "Together these used 7.0 vCPU-minutes."]}}